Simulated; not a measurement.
{"formula": "AgMo2O2(PO4)(P2O7)", "space_group": "P2_1/c", "property": "orbital make-up of the electronic states", "method": {"name": "r²SCAN+U (U = 2.7 eV on Mo), with Löwdin's projections of the states", "program": "our DFT code", "known_error": "In our tests on eleven compounds of Cr to Ni, VASP's U, which acts on other orbitals than our DFT code's, gave the d states 1 to 9 points more of the valence edge, in one made the lowest empty state another band's, and moved the d states' centre up by up to 0.4 eV and the anion's p down by up to 0.6 in the five where those were compared, while another choice of orbitals often changes a share by 10 to 60% of itself."}, "notes": ["Our DFT code projects the states on free atoms' orbitals, made orthogonal by Löwdin's method, and our own script averages over energy, so counts and shares are approximate.", "A shell's centre is the mean energy of the middle 80% of its filled states, over all its element's atoms, and its marks are the means around their 10% and 90% points. Its count includes its share of the bonds, so a formally empty shell has one too.", "What a shell has below the lowest energy that is counted, as in the 2s bands of N, O and F, is left out, so its count can be short.", "Energies are from the valence-band top, and states are counted down to −12 eV. A shell may have gaps between its marks, so its centre is a mean and needn't be a level. Weight in a distant band can pull a mark far out, and the centre too.", "The U lowers the filled states of the shell that it acts on and raises the empty ones, so these figures depend on its size.", "The shares of the highest filled and the lowest empty state are means over any states that are degenerate with them. Those within 0.3 eV can differ, since a flatter band nearby can outweigh that state.", "The rest of the states lies in shells that aren't named, such as most elements' outer s, or in no orbital, as between the atoms. Most metals' empty p shells aren't projected on, so their neighbours' counts and shares take in part of that weight.", "The remaining notes are on the crystal's structure and ground state.", "The gap in r²SCAN+U may be too narrow, but a U on Mo or W can also open a gap in a crystal that is really a metal.", "r²SCAN+U can choose the wrong magnetic order, or give one to a crystal that really has none.", "A U can give moments to a compound with one d electron that really has none, as it does the metal SrVO₃, and VO₂, whose ions really pair."], "caution": "The crystal's structure or ground state is in some doubt; see the notes after the results.", "structure": {"cell": {"a": 6.398, "b": 22.348, "c": 8.688, "beta": 126.24}, "sites": [["Ag", "4e", 0.0406, 0.1303, 0.2008], ["Mo", "4e", 0.255, 0.7091, 0.0376], ["Mo", "4e", 0.4464, 0.0635, 0.7201], ["P", "4e", 0.0209, 0.0993, 0.799], ["P", "4e", 0.3557, 0.2041, 0.5863], ["P", "4e", 0.4674, 0.5831, 0.3462], ["O", "4e", 0.0608, 0.21, 0.4599], ["O", "4e", 0.0596, 0.6602, 0.7935], ["O", "4e", 0.1341, 0.0581, 0.7264], ["O", "4e", 0.1861, 0.5666, 0.7002], ["O", "4e", 0.1925, 0.7224, 0.4424], ["O", "4e", 0.2464, 0.1132, 0.0192], ["O", "4e", 0.2799, 0.06, 0.4826], ["O", "4e", 0.3159, 0.6243, 0.1774], ["O", "4e", 0.3635, 0.5783, 0.4642], ["O", "4e", 0.4204, 0.1894, 0.4438], ["O", "4e", 0.445, 0.1534, 0.7317], ["O", "4e", 0.484, 0.0231, 0.2092], ["O", "4e", 0.4932, 0.2381, 0.1903]], "relaxed_in": "r²SCAN+U (U = 2.7 eV on Mo)", "starting_structure": "a measured one from the Crystallography Open Database"}, "values": {"filled_shells": {"Ag 4d": {"electrons_per_atom": 9.9, "centre_eV": -1.44, "lower_mark_eV": -3.2, "upper_mark_eV": -0.7}, "Mo 4d": {"electrons_per_atom": 3.5, "centre_eV": -4.82, "lower_mark_eV": -7.9, "upper_mark_eV": -0.8}, "P 3p": {"electrons_per_atom": 1.1, "centre_eV": -6.61, "lower_mark_eV": -9.1, "upper_mark_eV": -3.4}, "O 2p": {"electrons_per_atom": 4.9, "centre_eV": -4.3, "lower_mark_eV": -7.8, "upper_mark_eV": -1.9}}, "shares_within_0.3_eV_of_the_valence_band_top_percent": {"O 2p": 45, "Mo 4d": 38, "Ag 4d": 12, "P 3p": 1, "the rest": 3}, "shares_within_0.3_eV_of_the_conduction_band_bottom_percent": {"Mo 4d": 59, "O 2p": 32, "P 3p": 2, "the rest": 7}, "shares_of_the_highest_filled_state_percent": {"O 2p": 48, "Mo 4d": 37, "Ag 4d": 11, "P 3p": 1, "the rest": 3}, "shares_of_the_lowest_empty_state_percent": {"Mo 4d": 59, "O 2p": 31, "P 3p": 3, "the rest": 7}}, "ground_state": {"method": "r²SCAN+U", "program": "our DFT code", "energy_above_hull_meV_per_atom": 0, "magnetic_order": "ferrimagnetic"}, "notes_on_the_results": {"notes": ["The remaining notes are on the crystal's structure and ground state.", "Its opposed Mo moments are equal, as in an antiferromagnet, and it counts as ferrimagnetic only because no symmetry relates their sites.", "The electrons with a U may settle in several states, and this is the lowest that a search found in this cell."]}, "run_times": {"this_property": ["Our DFT code, r²SCAN+U single point with density of states (76 atoms, 48 k-points, 216-point k-mesh for the density of states, spin-polarised): 17 min on 16 vCPUs (AMD EPYC)."]}}